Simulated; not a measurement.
{"formula": "NbRu2Pd", "space_group": "P4/mmm", "property": "relaxed structure and formation energy", "method": {"name": "r²SCAN", "program": "dft", "known_error": "On alloys and other crystals with few anions or none in our tests, it missed measured formation enthalpies by 0.05 eV per atom and volumes by 1.5% on average. Its competing phases and elements may have used any of our builds. Put on one zero, their energies agreed within 0.13 meV per atom in nine of ten, but about one magnetic run in fifty ended in another state."}, "notes": ["A learned potential took the relaxation's first steps, and DFT finished it. No distortion of lower symmetry was looked for, except any that an order of spins or orbitals brings, so the crystal may be unstable against one.", "The hull is built from a list of measured and predicted phases of these elements, in the same method. Most of those were relaxed by a learned potential and then loosely by DFT, which in a few left the potential's cell as it was.", "In our tests the cohesive energies of 22 transition metals missed by 0.4 eV per atom on average, and a compound carries its elements' errors in proportion.", "The states at the Fermi level are averaged over about 0.1 eV.", "The formation energy is relative to bcc Nb, hcp Ru and fcc Pd (ferromagnetic in r²SCAN, unlike the real metal; the moments lower that metal by about 10 meV per Pd atom).", "Our list of phases has no other structure of this formula, so none was compared."], "structure": {"cell": {"a": 3.919, "c": 3.82}, "sites": [["Nb", "1a", 0, 0, 0], ["Ru", "2e", 0, 0.5, 0.5], ["Pd", "1c", 0.5, 0.5, 0]], "relaxed_in": "r²SCAN", "before_relaxation": {"source": "a calculated one from the Alexandria database", "space_group": "P4/mmm", "cell": {"a": 3.951, "c": 3.859}, "sites": [["Nb", "1a", 0, 0, 0], ["Ru", "2e", 0, 0.5, 0.5], ["Pd", "1c", 0.5, 0.5, 0]]}}, "values": {"formation_energy_eV_per_atom": -0.231, "energy_above_hull_meV_per_atom": 46, "cohesive_energy_eV_per_atom": 6.01, "band_gap_eV": 0.0, "states_at_fermi_level_per_eV_per_atom": 0.7, "unenhanced_sommerfeld_coefficient_mJ_per_K2_per_mol_of_atoms": 1.66, "density_g_per_cm3": 11.37, "volume_Å3_per_atom": 14.66, "magnetic_order": "none", "dimensions_of_bonding": 3, "is_polar": false, "nearest_neighbours_Å": {"Nb–Ru": 2.74, "Ru–Pd": 2.74}, "neighbours": {"Nb": "8 Ru at 2.74 Å and 4 Pd at 2.77 Å [cuboctahedron]", "Ru": "4 Nb at 2.74 Å, 4 Pd at 2.74 Å and 4 Ru at 2.77 Å [cuboctahedron]", "Pd": "8 Ru at 2.74 Å and 4 Nb at 2.77 Å [cuboctahedron]"}, "shortest_distances_of_other_pairs_Å": {"Nb–Nb": 3.82, "Pd–Pd": 3.82}, "lowest_mixture_of_other_formulas": [{"formula": "Nb3Ru5", "space_group": "Pbam", "share_of_atoms": 0.444, "formation_energy_eV_per_atom": -0.292, "structure_is_from": "our own calculations"}, {"formula": "NbPd3", "space_group": "Pmmn", "share_of_atoms": 0.333, "formation_energy_eV_per_atom": -0.442, "structure_is_from": "the Materials Project"}, {"formula": "Ru", "share_of_atoms": 0.222}], "energy_above_that_mixture_meV_per_atom": 46}, "notes_on_the_results": {"notes": ["No lower state came from starting with parallel or opposed spins."]}, "run_times": {"relaxation_and_ground_state": ["The learned potential PET-MAD, first guess at the structure, which DFT may not use (4 atoms): 12 s on 4 vCPUs (Intel Xeon).", "r²SCAN single point, 11 runs: from 6 s (4 atoms, 588 k-points, light settings) to 17 s (8 atoms, 300 k-points, spin-polarised, light settings) on 4 vCPUs (AMD EPYC), summing to 1.9 min.", "r²SCAN relaxation (4 atoms, 640 k-points, 5 steps): 13 s on 4 vCPUs (AMD EPYC).", "r²SCAN relaxation (4 atoms, 3,456 k-points, 6 steps): 14 s on 16 vCPUs (AMD EPYC).", "r²SCAN single point with band energies (4 atoms, 686 k-points, bands at 333 k-points): 10 s on 4 vCPUs (AMD EPYC).", "Together these used 14 vCPU-minutes."]}}